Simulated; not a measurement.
{"material": "amorphous SiO₂/largely crystalline HfO₂ with an oxide layer of Mo", "family": "dipole layers between amorphous silica and largely crystalline hafnia", "design": {"dopant": "Mo", "codopant": null, "share": 50}, "added_cations_1e14_per_cm2": {"Mo": 7.26}, "method": "Learned potentials made this structure. NEP89 quenched the two films, and PET-MAD relaxed them, and then, with every mass set to 25 u, melted the middle of the stack at 5000 K, held it at 3200 K for 4.5 ps, cooled it to 1400 K in 9 ps and then to 100 K, and relaxed it. r²SCAN at 500 eV (PAW, Γ point, dipole correction) then relaxed it for up to 12 steps, towards 0.12 eV/Å. Atoms tagged 0 stayed where the potentials put them, and those tagged 2 moved as one body. The undoped stacks' and crystalline oxides' values were calculated beforehand in the DFT code, with the same PAW files. A threshold shift is the vacuum step of a blank, which is the same stack with a layer of HfO₂, less this stack's.", "check_against_measurements": "This method missed its check: for six elements, differences between mean shifts were 0.32 V off, where 0.25 was allowed and predicting no change gives 0.44. That supports a large change's direction, and not its size. The other quantities are unchecked. No measured shift was compared for Mo.", "limits": "There is no silicon channel, gate metal or fixed charge, and the layer was put at the interface by hand. The potentials have no explicit long-range electrostatics. PET-MAD's energies favour large dipoles more than r²SCAN's do, so it probably exaggerates differences between layers. The slab's free faces can set its gap. The melt's height is fixed by an assumed volume for each oxide, which the added thickness mostly repeats.", "note": "This is one small glass. Its step scatters from glass to glass by 0.6 to 1.2 V, depending on the layer, so only the mean of many is a prediction. A state's shares are as the DFT code divides it among the atoms, and another division would give other shares.", "zero_of_the_shifts": "The blank only adds HfO₂ to HfO₂, which should shift nothing, yet its vacuum step lies 0.26 ± 0.05 V from that of the stack with no layer, for an unknown cause. So the zero of these shifts is unsure by about that much, and those from the blank were mostly more negative than the measured ones. This layer's mean shift is negative from the blank and positive from the stack with no layer, so the calculation doesn't show which way it moves a threshold.", "threshold_shift_of_all_cells_V": {"mean": -0.252, "standard_error": 0.083, "cells": 124, "mean_from_the_stack_with_no_layer": 0.008}, "r2SCAN": {"vacuum_step_hafnia_less_silica_eV": -2.816, "slab_gap_eV": 1.182, "highest_filled_state_shares": {"Si": 0.02, "O": 0.97, "Hf": 0.0, "Mo": 0.01}, "lowest_empty_state_shares": {"Si": 0.0, "O": 0.33, "Hf": 0.02, "Mo": 0.65}, "threshold_shift_V": 0.511, "largest_force_left_eV_per_angstrom": 0.111, "dopants": {"Mo": {"effective_coordination_number": 4.21, "oxygen_bond_angstrom": 1.807, "share_of_its_oxygens_on_Si": 0.21, "share_of_its_oxygens_on_Hf": 0.47}}, "Si_O_Si_bridges": 43, "oxygens_on_one_Si": 10, "O_O_bonds": 0}, "structure_from_the_learned_potentials": {"cell_angstrom": [10.5, 10.5, 31.0], "elements": "Si O Si Si Si O O Si O O Si O O O O O Si O Si O O O O Si O Si Si O O O O Si O O O Si Si Si O O O Si Si Si Si O Si O O O O O O Si O O Si O O O O O O O O O Si O O Si O O Hf Hf O O O O Hf O Hf O O O O O O O Hf O O O O Hf Hf O O O Hf Hf O O Hf Hf O O O Hf O O O O O O O Hf Hf O Hf O O O O O O O O Hf O Hf O Hf Hf O O Hf O Hf O Hf O Hf Hf O O Mo O O O Mo O O Mo O O O Mo O O O O O O O Mo Mo O O O O Mo O O O Mo O", "tags": "00010100000110000111010101100011010000111011011010101100001101001110101121222121112211121121222212212221221122112221221111221112121121122122111111111111111111111111111111111111", "positions_angstrom": [[4.517, 4.554, 6.277], [3.075, 4.313, 6.97], [4.161, 9.939, 6.294], [4.944, 3.494, 13.341], [8.043, 7.101, 6.36], [4.195, 0.94, 10.306], [4.951, 3.144, 5.62], [3.866, 0.668, 8.775], [1.1, 3.578, 8.637], [8.564, 9.489, 8.726], [5.426, 1.963, 6.638], [9.325, 0.393, 10.987], [0.222, 1.807, 12.632], [9.339, 2.092, 8.365], [1.422, 2.11, 6.53], [8.844, 5.83, 5.763], [1.598, 0.598, 7.11], [4.978, 8.193, 15.484], [3.727, 2.351, 10.96], [10.289, 8.553, 10.336], [9.036, 8.365, 6.422], [2.595, 5.997, 13.84], [6.899, 2.22, 7.203], [0.917, 8.651, 11.482], [2.257, 0.732, 8.589], [4.747, 5.035, 10.813], [8.947, 9.471, 10.273], [7.51, 6.721, 7.857], [4.508, 1.939, 7.991], [8.569, 0.456, 6.468], [2.317, 9.341, 10.977], [3.781, 9.135, 11.655], [5.689, 4.797, 7.384], [1.231, 4.364, 15.419], [2.621, 10.382, 6.075], [6.006, 6.187, 8.156], [9.541, 4.578, 6.479], [8.461, 1.982, 6.984], [3.278, 5.668, 11.135], [5.651, 5.894, 9.746], [1.226, 7.136, 11.933], [9.264, 9.726, 7.258], [2.211, 4.458, 14.139], [2.1, 6.43, 18.304], [1.624, 3.633, 7.084], [0.322, 9.585, 12.672], [9.919, 0.424, 12.513], [5.227, 0.574, 5.822], [4.417, 3.585, 10.16], [0.638, 4.596, 6.22], [2.12, 2.437, 10.914], [5.017, 7.252, 7.435], [4.451, 10.172, 12.698], [2.694, 6.59, 12.343], [9.304, 4.631, 8.112], [4.519, 5.859, 5.286], [5.155, 7.275, 5.809], [0.322, 10.137, 7.303], [6.394, 0.277, 15.196], [3.734, 7.77, 12.505], [6.736, 7.377, 5.425], [5.15, 0.226, 19.618], [4.384, 8.617, 5.388], [4.37, 9.854, 7.934], [5.107, 8.96, 10.712], [10.14, 3.461, 10.634], [0.819, 2.977, 11.701], [8.979, 3.137, 5.962], [5.378, 4.717, 12.318], [10.008, 3.449, 8.997], [3.694, 3.804, 14.362], [1.38, 4.046, 12.786], [3.676, 2.925, 24.194], [3.65, 9.231, 20.041], [8.919, 1.514, 23.708], [3.678, 1.553, 25.668], [1.928, 4.043, 23.892], [3.655, 7.817, 21.936], [0.177, 2.928, 24.189], [3.74, 2.73, 22.065], [5.274, 1.307, 21.586], [10.209, 0.813, 17.993], [5.424, 1.514, 23.708], [3.674, 6.813, 25.639], [6.69, 8.71, 17.698], [0.145, 7.651, 21.95], [7.25, 2.766, 22.049], [1.931, 9.3, 23.88], [5.586, 6.816, 21.581], [6.854, 2.935, 17.527], [7.176, 4.374, 25.712], [8.583, 2.61, 19.81], [3.673, 4.371, 25.714], [0.179, 8.183, 24.16], [5.424, 5.521, 25.278], [8.924, 4.04, 23.897], [7.195, 0.686, 18.241], [3.682, 9.609, 25.698], [8.929, 0.258, 25.286], [8.795, 2.243, 17.711], [5.424, 4.041, 23.902], [0.178, 4.373, 25.707], [7.179, 8.18, 24.164], [1.935, 6.78, 21.572], [0.175, 6.813, 25.632], [5.422, 6.768, 23.686], [2.405, 2.368, 19.838], [8.767, 6.901, 21.582], [5.433, 9.298, 23.883], [1.928, 6.773, 23.682], [0.371, 0.305, 21.033], [6.809, 0.856, 12.472], [7.173, 1.555, 25.669], [0.18, 9.611, 25.698], [0.178, 1.554, 25.659], [7.262, 4.16, 20.523], [3.68, 8.18, 24.162], [7.173, 6.813, 25.64], [3.583, 3.936, 20.042], [2.377, 7.441, 19.635], [0.535, 6.184, 18.026], [0.272, 6.791, 15.047], [8.92, 6.769, 23.683], [7.183, 9.61, 25.703], [7.354, 5.146, 18.573], [5.296, 5.157, 20.492], [2.81, 5.067, 18.635], [1.928, 5.521, 25.271], [8.893, 10.298, 20.038], [7.173, 2.927, 24.195], [0.117, 2.566, 22.076], [9.114, 6.46, 18.524], [8.926, 5.521, 25.273], [2.687, 7.11, 16.917], [7.152, 8.079, 22.096], [5.431, 0.259, 25.287], [1.932, 1.517, 23.706], [8.914, 1.398, 21.449], [8.928, 9.298, 23.881], [1.932, 0.259, 25.284], [5.511, 2.671, 20.037], [7.043, 9.533, 19.673], [1.887, 1.608, 21.542], [7.01, 0.278, 21.43], [1.937, 10.086, 19.285], [9.963, 5.142, 15.739], [7.255, 5.558, 21.944], [6.196, 4.928, 15.757], [3.531, 0.132, 21.549], [5.1, 8.113, 17.145], [3.91, 9.145, 17.967], [9.199, 5.392, 20.3], [7.355, 1.362, 14.377], [7.665, 8.947, 11.063], [9.089, 4.541, 14.456], [4.624, 3.548, 17.903], [0.157, 10.063, 19.203], [9.68, 3.923, 17.174], [8.866, 0.391, 13.73], [5.418, 8.205, 20.11], [10.243, 8.395, 18.944], [8.754, 6.298, 16.566], [2.285, 8.887, 14.548], [6.595, 8.637, 13.443], [6.256, 9.65, 12.158], [5.578, 1.653, 18.252], [8.416, 1.951, 15.717], [5.083, 6.342, 17.784], [2.401, 4.987, 21.298], [8.07, 7.697, 19.786], [1.478, 8.008, 15.723], [6.248, 2.876, 14.108], [0.662, 9.165, 16.672], [4.543, 1.081, 17.081], [5.928, 4.748, 17.393], [4.293, 2.327, 12.447]]}, "structure_after_r2SCAN": {"cell_angstrom": [10.5, 10.5, 31.0], "elements": "Si O Si Si Si O O Si O O Si O O O O O Si O Si O O O O Si O Si Si O O O O Si O O O Si Si Si O O O Si Si Si Si O Si O O O O O O Si O O Si O O O O O O O O O Si O O Si O O Hf Hf O O O O Hf O Hf O O O O O O O Hf O O O O Hf Hf O O O Hf Hf O O Hf Hf O O O Hf O O O O O O O Hf Hf O Hf O O O O O O O O Hf O Hf O Hf Hf O O Hf O Hf O Hf O Hf Hf O O Mo O O O Mo O O Mo O O O Mo O O O O O O O Mo Mo O O O O Mo O O O Mo O", "tags": "00010100000110000111010101100011010000111011011010101100001101001110101121222121112211121121222212212221221122112221221111221112121121122122111111111111111111111111111111111111", "positions_angstrom": [[4.517, 4.554, 6.277], [3.075, 4.313, 6.97], [4.161, 9.939, 6.294], [4.893, 3.52, 13.358], [8.043, 7.101, 6.36], [4.199, 0.947, 10.312], [4.951, 3.144, 5.62], [3.866, 0.668, 8.775], [1.1, 3.578, 8.637], [8.564, 9.489, 8.726], [5.426, 1.963, 6.638], [9.324, 0.473, 10.999], [0.228, 1.882, 12.656], [9.339, 2.092, 8.365], [1.422, 2.11, 6.53], [8.844, 5.83, 5.763], [1.598, 0.598, 7.11], [4.763, 8.873, 15.526], [3.72, 2.358, 10.966], [10.394, 8.7, 10.289], [9.036, 8.365, 6.422], [2.584, 6.057, 13.837], [6.899, 2.22, 7.203], [0.986, 8.76, 11.471], [2.257, 0.732, 8.589], [4.736, 5.058, 10.816], [9.0, 9.538, 10.263], [7.51, 6.721, 7.857], [4.508, 1.939, 7.991], [8.569, 0.456, 6.468], [2.415, 9.43, 11.035], [3.871, 9.18, 11.717], [5.689, 4.797, 7.384], [1.144, 4.532, 15.4], [2.621, 10.382, 6.075], [6.006, 6.187, 8.156], [9.541, 4.578, 6.479], [8.461, 1.982, 6.984], [3.291, 5.747, 11.136], [5.651, 5.898, 9.75], [1.26, 7.242, 11.929], [9.264, 9.726, 7.258], [2.164, 4.531, 14.134], [1.976, 6.944, 18.358], [1.624, 3.633, 7.084], [0.331, 9.666, 12.656], [9.925, 0.505, 12.524], [5.227, 0.574, 5.822], [4.39, 3.608, 10.179], [0.638, 4.596, 6.22], [2.112, 2.445, 10.926], [5.017, 7.252, 7.435], [4.561, 10.204, 12.753], [2.711, 6.661, 12.347], [9.304, 4.631, 8.112], [4.519, 5.859, 5.286], [5.155, 7.275, 5.809], [0.322, 10.137, 7.303], [6.5, 0.402, 15.311], [3.754, 7.828, 12.581], [6.736, 7.377, 5.425], [4.97, 0.741, 19.657], [4.384, 8.617, 5.388], [4.37, 9.854, 7.934], [5.202, 8.954, 10.798], [10.137, 3.492, 10.635], [0.82, 3.026, 11.693], [8.979, 3.137, 5.962], [5.34, 4.734, 12.334], [10.008, 3.449, 8.997], [3.632, 3.837, 14.374], [1.365, 4.116, 12.77], [3.481, 3.473, 24.225], [3.477, 9.761, 20.099], [8.724, 2.062, 23.739], [3.483, 2.101, 25.699], [1.734, 4.591, 23.922], [3.466, 8.359, 21.982], [-0.018, 3.477, 24.22], [3.562, 3.283, 22.096], [5.102, 1.846, 21.625], [10.088, 1.204, 18.081], [5.23, 2.063, 23.739], [3.479, 7.361, 25.67], [6.446, 9.229, 17.747], [-0.042, 8.183, 21.968], [7.052, 3.314, 22.087], [1.736, 9.848, 23.911], [5.401, 7.308, 21.614], [6.761, 3.348, 17.496], [6.982, 4.922, 25.743], [8.427, 3.078, 19.867], [3.478, 4.919, 25.745], [-0.015, 8.731, 24.191], [5.23, 6.069, 25.309], [8.73, 4.588, 23.928], [7.073, 1.158, 18.353], [3.487, 10.157, 25.729], [8.734, 0.807, 25.317], [8.682, 2.634, 17.688], [5.229, 4.589, 23.933], [-0.016, 4.921, 25.738], [6.984, 8.728, 24.195], [1.761, 7.314, 21.611], [-0.019, 7.361, 25.663], [5.227, 7.316, 23.717], [2.222, 2.92, 19.871], [8.581, 7.432, 21.578], [5.239, 9.846, 23.914], [1.734, 7.321, 23.713], [0.151, 0.85, 21.175], [6.866, 0.888, 12.556], [6.979, 2.103, 25.7], [-0.014, 10.159, 25.729], [-0.017, 2.102, 25.69], [7.144, 4.677, 20.54], [3.486, 8.729, 24.192], [6.979, 7.361, 25.671], [3.448, 4.453, 20.067], [2.22, 7.953, 19.682], [0.426, 6.601, 18.141], [0.264, 6.987, 14.98], [8.726, 7.318, 23.714], [6.988, 10.158, 25.734], [7.22, 5.581, 18.536], [5.172, 5.663, 20.494], [2.78, 5.621, 18.651], [1.733, 6.069, 25.302], [8.725, 10.687, 20.191], [6.979, 3.475, 24.226], [-0.057, 3.135, 22.118], [8.994, 6.92, 18.499], [8.731, 6.069, 25.304], [2.525, 7.657, 16.979], [6.961, 8.61, 22.095], [5.236, 0.807, 25.318], [1.737, 2.065, 23.737], [8.735, 1.915, 21.501], [8.734, 9.846, 23.912], [1.737, 0.807, 25.315], [5.355, 3.174, 20.054], [6.853, 9.998, 19.739], [1.704, 2.147, 21.57], [6.82, 0.814, 21.473], [1.731, 10.59, 19.485], [9.926, 5.412, 15.718], [7.089, 6.091, 21.967], [6.141, 5.217, 15.695], [3.369, 0.682, 21.612], [4.87, 8.638, 17.168], [3.701, 9.66, 18.047], [9.023, 5.897, 20.324], [7.395, 1.47, 14.413], [7.782, 8.984, 11.147], [9.017, 4.813, 14.464], [4.514, 3.971, 17.892], [-0.056, 10.526, 19.353], [9.619, 4.284, 17.218], [8.927, 0.505, 13.804], [5.231, 8.685, 20.148], [10.098, 8.879, 18.893], [8.741, 6.635, 16.555], [2.216, 9.168, 14.467], [6.678, 8.656, 13.528], [6.363, 9.657, 12.227], [5.456, 2.145, 18.288], [8.434, 2.2, 15.747], [5.005, 6.787, 17.583], [2.288, 5.544, 21.318], [7.896, 8.168, 19.754], [1.326, 8.358, 15.628], [6.201, 2.924, 14.145], [0.32, 9.506, 16.358], [4.492, 1.492, 17.098], [5.824, 5.169, 17.329], [4.278, 2.34, 12.461]]}, "run_times": ["melt and quench of 2 cells with the learned potential PET-MAD, 64 runs (176 atoms): 2,245 to 7,920 s each on 4 vCPUs (AMD EPYC, Intel Xeon).", "r²SCAN relaxation, 128 runs (176 atoms): 134 to 1,519 s each on 16 vCPUs (AMD EPYC, Intel Xeon).", "HSE06 single point, 4 runs (176 atoms): 613 to 1,022 s each on 16 vCPUs (AMD EPYC, Intel Xeon)."]}